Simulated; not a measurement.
{"formula": "RhPd2", "space_group": "I4/mmm", "property": "magnetic moments under pressure", "method": {"name": "r²SCAN, from cells of slightly less and more volume with the shape and atoms relaxed, at 0 K", "program": "dft", "known_error": "In our tests of r²SCAN on three strongly magnetic metals, the net moment's fall with pressure was within 12% of the measured one in two of them, but three times too small in YFe₂, and in 29 crystals whose d ln m/d ln V was 1 or more, another meta-GGA found no magnetic order in half, and typically differed by a factor of two in the rest."}, "notes": ["The remaining notes are on the crystal's structure and ground state.", "r²SCAN can give a metal moments that are too large, or that the real one lacks, and can choose the wrong order."], "caution": "The crystal's structure or ground state is in some doubt; see the notes after the results.", "structure": {"cell": {"a": 2.735, "c": 11.808}, "sites": [["Rh", "2a", 0, 0, 0], ["Pd", "4e", 0, 0, 0.3363]], "relaxed_in": "r²SCAN", "starting_structure": "a calculated one from the Alexandria database"}, "values": {"log_moment_slope_with_log_volume": 1.0, "hydrostatic_bulk_modulus_GPa": 198}, "ground_state": {"method": "r²SCAN", "program": "dft", "energy_above_hull_meV_per_atom": 50, "magnetic_order": "ferromagnetic"}, "notes_on_the_results": {"notes": ["With 2% less and more volume (steps of 0.02 in ln V), and the shape and atoms relaxed, in the same magnetic order, the pressure changes by +4.16 and −3.74 GPa, which is a bulk modulus of 198 GPa. Each 1% of volume changes a by 0.33% and c by 0.33%.", "The integral of the spin density's size, which is 0.82 μB per atom, changes by −2.12% when squeezed and by +1.87% when stretched, so d ln m/d ln V is 1.00. The net moment changes by −0.045 and +0.039 μB per formula unit.", "The remaining notes are on the crystal's structure and ground state.", "The ground state leaves out spin–orbit coupling, which is strong on Rh, and can change or remove the moments, and with them the order and any gap."]}, "run_times": {"this_property": ["r²SCAN relaxation in a fixed cell, 7 runs (3 atoms, 4,608 k-points, spin-polarised): from 9 s (1 step) to 17 s (3 steps) on 16 vCPUs (Intel Xeon), summing to 92 s."]}}